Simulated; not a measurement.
{"formula": "AgAu2F12", "space_group": "P-1", "property": "Mössbauer parameters", "of": {"nucleus": "197Au"}, "method": {"name": "r²SCAN+rVV10", "program": "dft", "known_error": "Those of linear gold(I) were 11 to 38% too small, and those of square-planar gold(III) up to 1.9 mm/s off, most of all where the measured one is near zero. These runs use the DFT code's usual PAW data, as the ground state did."}, "notes": ["The hyperfine field rests on the calculated magnetic order, leaves out its orbital and dipolar parts, which can be as large, and isn't given as a value. It has hardly been tested at this nucleus, and may be several times off.", "Spin–orbit coupling is left out, which can move the gradients at and beside Au. In our tests it moved some heavy elements' by next to nothing, and Bi's in Bi₂Se₃ by over half.", "The gradients are those of the magnetic state, whose order, uneven filling of the orbitals or slight distortion can give a site a gradient or an asymmetry that the structure's symmetry forbids.", "The remaining notes are on the crystal's structure and ground state.", "Without a U, the gap in r²SCAN+rVV10 of a compound with moments on an open d shell can be several times too narrow.", "r²SCAN+rVV10 can choose the wrong magnetic order, or give one to a crystal that really has none."], "caution": "The crystal's structure or ground state is in some doubt; see the notes after the results.", "values": {"sites": {"Au": {"isomer_shift_mm_per_s": null, "quadrupole_splitting_mm_per_s": -1.07, "Vzz_1e21_V_per_m2": -9.75, "asymmetry": 0.48, "Vzz_axis": "towards a neighbouring F", "contact_hyperfine_field_T": null}}}, "structure": {"cell": {"a": 5.028, "b": 5.385, "c": 8.363, "alpha": 75.94, "beta": 90.12, "gamma": 68.28}, "sites": [["Ag", "1a", 0, 0, 0], ["Au", "2i", 0.2489, 0.5201, 0.742], ["F", "2i", 0.1484, 0.2532, 0.2817], ["F", "2i", 0.1872, 0.2826, 0.6279], ["F", "2i", 0.2078, 0.2806, 0.9515], ["F", "2i", 0.2981, 0.7523, 0.5477], ["F", "2i", 0.317, 0.755, 0.8698], ["F", "2i", 0.3465, 0.7084, 0.2247]], "relaxed_in": "r²SCAN+rVV10", "starting_structure": "a guess, made by putting other elements into another crystal's structure, and relaxing or resizing it with learned potentials"}, "ground_state": {"method": "r²SCAN+rVV10", "program": "dft", "energy_above_hull_meV_per_atom": 0, "magnetic_order": "antiferromagnetic", "kind_of_order_is_decided_in_this_method": false}, "notes_on_the_results": {"notes": ["The parameters are for atoms at rest. Velocities are for the γ ray of 77.3 keV. The splitting has the sign of eQVzz, for the ground level's tabulated quadrupole moment Q of +547 mb (Stone, IAEA, INDC(NDS)-0833, 2021).", "At Au the isomer shift comes out as +0.53 mm/s.", "At Au the calculation gives a contact hyperfine field of size 2.5 T.", "By Löwdin's projections in the DFT code, Au's d orbitals hold 8.24 electrons, and dxy + dx²−y² − (dxz + dyz)/2 − dz² is −0.02, with z along the axis of Vzz. These counts move charge from anions to cations, so they compare only between sites with like neighbours, and to about 0.03 electron. A positive imbalance makes Vzz more positive, but uneven p orbitals, which aren't counted, often outweigh it.", "The isomer shift is against a source in Pt, from the density at the nucleus by a straight line that is fitted to the measured shifts of 12 sites. It misses those by nearly a fifth of their range, so the shift isn't given as a value.", "The remaining notes are on the crystal's structure and ground state.", "The magnetic order is undecided, since the lowest states are too close to rank with confidence.", "The gap depends on the order: in r²SCAN+rVV10 and on the same k-points, another state, with a net moment of 1.0 μB per formula unit, has a gap that is 0.06 eV narrower."]}, "run_times": {"this_property": ["r²SCAN+rVV10 single point with electric field gradients (30 atoms, 112 k-points, spin-polarised): 49 s on 16 vCPUs (Intel Xeon).", "r²SCAN+rVV10 single point (30 atoms, 112 k-points, spin-polarised): 2.0 min on 16 vCPUs (AMD EPYC).", "Together these used 46 vCPU-minutes."]}}